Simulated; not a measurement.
{"formula": "Ba2ZrW2N6", "space_group": "R-3m", "property": "lattice thermal conductivity", "of": {"temperature_K": 300}, "method": {"name": "harmonic phonons by finite displacements in r²SCAN", "program": "Our DFT code for the forces and phonopy 4.13 for the interpolation, with our own scripts for the force constants and sums", "known_error": "In our tests of r²SCAN, 11 of 136 crystals with a measured structure had an imaginary mode, and in 7 crystals whose lowest mode was at 20i to 73i cm⁻¹, VASP's lay within 9 cm⁻¹ of it."}, "notes": ["The values leave out spin–orbit coupling.", "The remaining notes are on the crystal's structure and ground state.", "The gap in r²SCAN is typically 20 to 30% too narrow, by our tests."], "caution": "Some of these results are doubtful; see the notes after them.", "structure": {"cell": {"a": 6.132, "c": 18.207}, "sites": [["Ba", "6c", 0, 0, 0.2268], ["Zr", "3a", 0, 0, 0], ["W", "6c", 0, 0, 0.4266], ["N", "18h", 0.1653, 0.8347, 0.0726]], "relaxed_in": "r²SCAN", "starting_structure": "a calculated one from the Alexandria database"}, "values": {"conductivity_W_per_m_K": null}, "ground_state": {"method": "r²SCAN", "program": "our DFT code", "energy_above_hull_meV_per_atom": 39, "magnetic_order": "none"}, "notes_on_the_results": {"notes": ["No conductivity was calculated, since the Boltzmann equation needs every phonon to be real.", "There are imaginary modes at 4 of the 4 wavevectors that were calculated. The lowest calculated mode is 76i cm⁻¹ at Γ. It has 51% of its kinetic energy on N and 44% on W. N moves furthest. So the crystal would distort at 0 K, unless zero-point motion prevents it. Heat can make such a structure stable, which harmonic phonons can't show."]}, "run_times": {"this_property": ["Our DFT code, r²SCAN single point, 13 runs (11 atoms, 128 k-points): 12 to 31 s each on 4 vCPUs (Intel Xeon), summing to 6.3 min.", "Our DFT code, r²SCAN single point, 27 runs (22 atoms, 64 k-points): 7 to 22 s each on 16 vCPUs, summing to 6.8 min.", "Our DFT code, r²SCAN DFPT permittivity and Born charges with their ground state (11 atoms, 108 k-points, further k-points of its own for the field's response): 7 s on 16 vCPUs (AMD EPYC).", "phonopy, phonon spectrum and thermal properties from given force constants (11 atoms): 2 s on 4 vCPUs (AMD EPYC).", "phonopy, phonon density of states from given force constants (11 atoms): 1 s on 4 vCPUs (AMD EPYC).", "Together these used 2.3 vCPU-hours."]}}